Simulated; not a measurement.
{"film": "amorphous In–Ga–Zn oxide (In:Ga:Zn = 2:3:1)", "defect": "an oxygen vacancy", "method": "Plane-wave PAW DFT in VASP 6.6.1, with the potentials In_d, Ga_d_GW, Zn, O and H, at 450 eV, in a periodic amorphous cell of about 72 metal atoms, made self-consistent at the one k-point (¼, ¼, ¼). Each run begins with a rough one in PBEsol, which in a charged cell gives a BRMIX warning, as it starts from neutral atoms. Every run is a single point at a structure that r²SCAN relaxed in our DFT code, in a cell that a learned potential had quenched. A defect's structure is a minimum from a search about one site. It needn't be the lowest there, nor its charge the stable one. The cell has one defect for about 100 O, and a uniform background cancels any charge. Its O are matched to the perfect film's by the least movement, which also names any vacant site, and a distance from the defect is from the nearest of that site and its H. The O K edge is the absorption of X-rays by one O's 1s electron, in the dipole approximation, as the mean of three polarisations. The cell is made self-consistent, without spin, with a whole 1s electron or half of one taken from that O and from the cell, in the meta-GGA r²SCAN or LAK. With that density held, the empty levels are found at four special k-points. A line's energy is its level, plus the cost in total energy of the whole hole in the same functional, plus one constant for each method, which puts crystalline ZnO's highest peak at 537.6 eV, the median of seven published spectra, which span 1.1 eV. Lines are Gaussians, 1 eV wide at half height, and there are no vibrations or excitations of a second electron. Everything is for 528 to 548 eV. The edge is where the cross-section first reaches 0.25 Mb, the mean energy is weighted by it, and a peak is a maximum that stands out by 3% of the highest. An initial-state shift is the depth of r²SCAN's 1s level with no hole, less the mean in the perfect cell. For that, the levels of the half of the atoms that lie furthest from the defect are aligned with the perfect cell's. The O is the hydroxyl's, or at a vacancy the one within 4 Å whose level the vacancy changes most, up or down. It's compared with the O at the same site of the perfect film. A film's spectrum would be the mean over all its O. The initial-state shifts aren't corrected for the charged defect's periodic images or background. In, Ga and Zn count as bonded to O within 2.65, 2.35 and 2.5 Å, and to H within 2.45, 2.2 and 2.25, and H to O within 1.3.", "film's_making": "The film is modelled by 8 cubic, periodic and stoichiometric cells of 174 atoms, with no surface and no hydrogen of their own. A learned potential cooled each from a melt, at 10 K/ps from 1,900 to 700 K, at no pressure. r²SCAN relaxed the cells to zero pressure, though a cube keeps a shear stress of about 1 GPa, and aged them: it put a vacancy (neutral, and +2) or a proton at each O, or a hydride beside each metal atom, relaxed, undid that and relaxed again, and kept any form that was over 0.04 eV lower with no O–O or metal–metal bond. A wider search can still find lower ones. A sputtered or ALD film isn't made so, and its structure may differ.", "known_errors": "At three sites in r²SCAN with a whole hole, a 3×3×3 mesh in place of the four k-points changed the cross-section by 1% on average, and moved the edge and peaks by at most 0.1 eV, though a faint peak can come or go. No larger cell was tried, and no second code has repeated a spectrum.", "lab_check": "Six measured peaks of crystalline β-Ga₂O₃, In₂O₃ and Mg(OH)₂ were compared with our nearest ones. On the scale that we had fixed beforehand, from the highest peaks of ZnO and MgO, r²SCAN's with a whole hole were 1.0 eV off on average, or 30% of the peaks' spacing, which misses our bar of 15%. That matched different peaks of MgO, so after seeing the spectra we set the scale here on ZnO alone. On it the miss is 0.5 eV (15%) with a whole hole in either functional, which is no fresh test. Half a hole does as well on the oxides, but gives no separate first peak in the hydroxide. The heights weren't checked, and we found no measured spectrum of a film like these or of a defect.", "series": "O K edges: oxygen vacancies in amorphous In–Ga–Zn oxide (In:Ga:Zn = 2:3:1)", "cell": {"name": "cell 1, site 162", "atoms_with_no_defect": "In24 Ga36 Zn12 O102", "side_Å": 13.03, "film's_density_g/cm³": 5.81}, "charge": "+2", "metals_about_the_vacant_site_in_the_perfect_film": "InGa2", "atoms_within_4_Å_of_the_defect_or_described_below,_by_their_numbers_in_this_cell,_xyz_in_Å": "the vacant site: 0.00 0.00 0.00; In 15: 1.04 -1.84 -0.18; O 132: 1.32 -0.40 1.61; Ga 37: 0.67 1.34 1.77; O 110: -1.00 -2.06 -0.62; O 135: 0.97 -0.76 -2.06; Ga 43: -2.13 -0.69 -1.15; O 144: -0.16 2.28 -1.18; Ga 27: 0.21 0.93 -2.45; O 128: -2.79 -0.02 0.41; O 78: 1.80 2.31 0.69; O 165: -1.66 0.44 -2.47; O 126: -1.01 1.85 2.27; O 79: 3.05 -1.14 -0.26; O 138: 2.20 1.49 -2.23; Ga 38: -2.75 1.25 1.74; Ga 42: 3.26 -0.35 1.39; Ga 58: 3.05 -0.12 -1.82; O 116: -1.41 -1.41 3.02; Ga 47: 1.65 3.04 -1.12; O 164: 1.15 -3.20 1.40", "O": "atom 135", "is": "the most changed O within 4 Å", "neighbours_(and_how_many_O_each_metal_has)": "Ga at 1.90 Å (5 O), Ga at 2.01 Å (5 O), In at 2.17 Å (6 O), Ga at 2.19 Å (5 O)", "from_the_defect_Å": 2.4, "in_the_perfect_film": "Ga at 1.84 Å (4 O), Ga at 2.03 Å (5 O), Ga at 2.16 Å (5 O), In at 2.25 Å (6 O)", "moved_from_there_Å": 0.4, "initial-state_shift_in_r²SCAN_eV": 0.05, "of_which_the_change_from_the_perfect_film_eV": -0.58, "absorption_in_the_perfect_film": {"cross-section_in_Mb_at_every_0.5_eV_from_528_eV": {"r²SCAN, whole hole": "0.00 0.00 0.00 0.00 0.00 0.00 0.00 0.02 0.08 0.19 0.38 0.65 0.93 1.28 1.50 1.23 0.86 0.75 0.80 0.87 0.75 0.56 0.50 0.54 0.59 0.60 0.63 0.66 0.66 0.57 0.44 0.37 0.30 0.24 0.24 0.28 0.30 0.30 0.30 0.32 0.32", "r²SCAN, half a hole": "0.00 0.00 0.00 0.00 0.00 0.00 0.01 0.04 0.09 0.18 0.32 0.48 0.72 1.08 1.41 1.45 1.17 0.93 0.96 1.05 0.93 0.73 0.64 0.68 0.76 0.81 0.84 0.87 0.86 0.73 0.61 0.48 0.36 0.31 0.34 0.35 0.33 0.34 0.36 0.37 0.35", "LAK, whole hole": "0.00 0.00 0.00 0.00 0.00 0.00 0.00 0.03 0.09 0.21 0.40 0.65 0.91 1.25 1.45 1.18 0.83 0.72 0.79 0.85 0.71 0.52 0.47 0.50 0.56 0.58 0.60 0.63 0.63 0.56 0.45 0.37 0.31 0.25 0.24 0.28 0.29 0.29 0.30 0.32 0.32"}, "peaks_in_eV_(and_Mb)": {"r²SCAN, whole hole": "535.0 (1.50), 537.5 (0.87), 541.7 (0.67)", "r²SCAN, half a hole": "535.3 (1.48), 537.5 (1.05), 541.7 (0.88)", "LAK, whole hole": "534.9 (1.45), 537.4 (0.85), 541.8 (0.64)"}, "edge_eV": {"r²SCAN, whole hole": 532.69, "r²SCAN, half a hole": 532.77, "LAK, whole hole": 532.63}, "mean_energy_eV": {"r²SCAN, whole hole": 538.59, "r²SCAN, half a hole": 538.99, "LAK, whole hole": 538.59}}, "absorption_with_the_defect": {"cross-section_in_Mb_at_every_0.5_eV_from_528_eV": {"r²SCAN, whole hole": "0.00 0.00 0.00 0.00 0.00 0.00 0.01 0.06 0.15 0.31 0.54 0.76 1.00 1.28 1.35 1.08 0.77 0.57 0.49 0.43 0.42 0.46 0.54 0.65 0.79 0.88 0.88 0.82 0.67 0.54 0.45 0.38 0.31 0.28 0.29 0.28 0.27 0.28 0.31 0.36 0.39", "r²SCAN, half a hole": "0.00 0.00 0.00 0.00 0.00 0.01 0.04 0.10 0.19 0.32 0.45 0.62 0.83 1.08 1.35 1.35 1.06 0.83 0.66 0.54 0.50 0.52 0.60 0.73 0.89 1.04 1.09 0.98 0.87 0.77 0.64 0.49 0.40 0.38 0.36 0.32 0.31 0.33 0.37 0.41 0.43", "LAK, whole hole": "0.00 0.00 0.00 0.00 0.00 0.00 0.02 0.07 0.17 0.32 0.54 0.73 0.98 1.25 1.30 1.04 0.75 0.56 0.48 0.42 0.41 0.43 0.50 0.60 0.74 0.82 0.84 0.79 0.65 0.54 0.46 0.39 0.32 0.28 0.29 0.29 0.27 0.28 0.31 0.35 0.37"}, "peaks_in_eV_(and_Mb)": {"r²SCAN, whole hole": "534.8 (1.37), 540.8 (0.89)", "r²SCAN, half a hole": "535.2 (1.40), 540.9 (1.09)", "LAK, whole hole": "534.8 (1.33), 540.9 (0.84)"}, "edge_eV": {"r²SCAN, whole hole": 532.34, "r²SCAN, half a hole": 532.26, "LAK, whole hole": 532.28}, "mean_energy_eV": {"r²SCAN, whole hole": 538.72, "r²SCAN, half a hole": 539.05, "LAK, whole hole": 538.72}}, "change_from_the_perfect_film_eV": {"edge": {"r²SCAN, whole hole": -0.35, "r²SCAN, half a hole": -0.5, "LAK, whole hole": -0.35}, "mean energy": {"r²SCAN, whole hole": 0.13, "r²SCAN, half a hole": 0.06, "LAK, whole hole": 0.14}}, "run_times": ["r²SCAN ground state, with core levels and field gradients, in VASP, 2 runs (173 to 174 atoms): 530 to 861 s each on 16 vCPUs (AMD EPYC).", "r²SCAN single point with a core hole, and its absorption at that density, in VASP, 2 runs (173 to 174 atoms): 3,071 to 4,202 s each on 16 vCPUs (AMD EPYC).", "r²SCAN single point with half a core hole, and its absorption at that density, in VASP, 2 runs (173 to 174 atoms): 2,269 to 2,381 s each on 16 vCPUs (AMD EPYC).", "LAK single point with a core hole, and its absorption at that density, in VASP, 2 runs (173 to 174 atoms): 1,980 to 4,539 s each on 16 vCPUs (AMD EPYC, Intel Xeon).", "LAK ground state, with core levels and field gradients, in VASP, 2 runs (173 to 174 atoms): 603 to 788 s each on 16 vCPUs (AMD EPYC, Intel Xeon)."]}